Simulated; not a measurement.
{"formula": "Ag2InGaS4", "space_group": "I-4", "property": "orbital make-up of the electronic states", "method": {"name": "r²SCAN, with Löwdin's projections of the states", "program": "our DFT code", "known_error": "In our tests on 61 crystals, our DFT code and VASP agreed within 0.05 eV on a centre and 1 point on a share nine times in ten, but another choice of orbitals often changes a share by 10 to 60% of itself, and typically moves a centre by 0.1 eV, or by 0.3 for an early metal's d and 0.7 for a metal's p."}, "notes": ["Our DFT code projects the states on free atoms' orbitals, made orthogonal by Löwdin's method, and our own script averages over energy, so counts and shares are approximate.", "A shell's centre is the mean energy of the middle 80% of its filled states, over all its element's atoms, and its marks are the means around their 10% and 90% points. Its count includes its share of the bonds, so a formally empty shell has one too.", "Energies are from the valence-band top, and states are counted down to −12 eV, or −17 for In 5s, In 5p, Ga 4s, Ga 4p and S 3p. A shell may have gaps between its marks, so its centre is a mean and needn't be a level. Weight in a distant band can pull a mark far out, and the centre too.", "The shares of the highest filled and the lowest empty state are means over any states that are degenerate with them. Those within 0.3 eV can differ, since a flatter band nearby can outweigh that state.", "These states are calculated without spin–orbit coupling, which would split In 5p.", "The remaining notes are on the crystal's structure and ground state.", "r²SCAN puts Cu's and Ag's filled d levels too high, so such a compound's gap is typically 0.6 to 1.1 eV too narrow, and can close."], "caution": "Some of these results are doubtful; see the notes after them.", "structure": {"cell": {"a": 5.824, "c": 10.872}, "sites": [["Ag", "2a", 0, 0, 0], ["Ag", "2c", 0, 0.5, 0.25], ["In", "2b", 0, 0, 0.5], ["Ga", "2d", 0, 0.5, 0.75], ["S", "8g", 0.2244, 0.2653, 0.6316]], "relaxed_in": "r²SCAN", "starting_structure": "a calculated one from the Materials Project"}, "values": {"filled_shells": {"Ag 4d": {"electrons_per_atom": 9.8, "centre_eV": -2.88, "lower_mark_eV": -4.1, "upper_mark_eV": -1.1}, "In 5s": {"electrons_per_atom": 0.9, "centre_eV": -6.68, "lower_mark_eV": -13.3, "upper_mark_eV": -3.4}, "In 5p": {"electrons_per_atom": 1.5, "centre_eV": null, "lower_mark_eV": null, "upper_mark_eV": -1.7}, "Ga 4s": {"electrons_per_atom": 1.0, "centre_eV": -8.09, "lower_mark_eV": -13.6, "upper_mark_eV": -4.5}, "Ga 4p": {"electrons_per_atom": 1.7, "centre_eV": null, "lower_mark_eV": null, "upper_mark_eV": -1.9}, "S 3p": {"electrons_per_atom": 4.7, "centre_eV": -3.01, "lower_mark_eV": -5.5, "upper_mark_eV": -0.7}}, "shares_within_0.3_eV_of_the_valence_band_top_percent": {"S 3p": 64, "Ag 4d": 31, "In 5p": 1, "Ga 4p": 1, "the rest": 3}, "shares_within_0.3_eV_of_the_conduction_band_bottom_percent": {"In 5s": 18, "S 3p": 15, "Ga 4s": 10, "Ag 4d": 1, "the rest": 56}, "shares_of_the_highest_filled_state_percent": {"S 3p": 68, "Ag 4d": 29, "Ga 4p": 1, "the rest": 2}, "shares_of_the_lowest_empty_state_percent": {"In 5s": 19, "Ga 4s": 11, "S 3p": 7, "the rest": 63}}, "ground_state": {"method": "r²SCAN", "program": "our DFT code", "energy_above_hull_meV_per_atom": 0, "magnetic_order": "none"}, "notes_on_the_results": {"notes": ["Part of In 5p lies far down, among the s bands, which pull its lower mark down to −13.1 eV, and can pull its centre too, which comes out at −5.89 eV, so neither is given as a value.", "Part of Ga 4p lies far down, among the s bands, which pull its lower mark down to −13.0 eV, and can pull its centre too, which comes out at −6.51 eV, so neither is given as a value.", "The rest of the states lies in shells that aren't named, such as most elements' outer s, or in no orbital, as between the atoms. At the conduction-band bottom it is so large that the named shells are a poor description. Most metals' empty p shells aren't projected on, so their neighbours' counts and shares take in part of that weight."]}, "run_times": {"this_property": ["Our DFT code, r²SCAN single point with density of states (8 atoms, 5×5×5 k-mesh, 11×11×11 k-mesh for the density of states): 34 s on 16 vCPUs (Intel Xeon)."]}}